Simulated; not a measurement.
{"formula": "Mg2VPd9", "space_group": "P4/mmm", "property": "plasma frequency and Fermi velocity", "method": {"name": "r²SCAN", "program": "The DFT code and BoltzTraP2 26.3.1", "known_error": "In our tests on 28 metals, its plasma frequencies missed the measured ones by 13% in the median and were mostly too high, most of all in the magnets Fe and FeSn, at 1.7 and 2.6 times the measured."}, "notes": ["BoltzTraP2 interpolated the bands from 7560 irreducible k-points. The sums over the Fermi surface are at 300 K, without spin–orbit coupling. The plasma frequency is Drude's, unscreened. All electrons are taken to have one mean free path λ, which isn't calculated. Correlations that make electrons heavier are left out.", "These are the figures of the magnetic order that is given, and can change much with that order.", "The remaining notes are on the crystal's structure and ground state.", "r²SCAN can give a metal moments that are too large, or that the real one lacks, and can choose the wrong order."], "structure": {"cell": {"a": 3.896, "c": 11.814}, "sites": [["Mg", "2g", 0, 0, 0.3334], ["V", "1a", 0, 0, 0], ["Pd", "1c", 0.5, 0.5, 0], ["Pd", "2e", 0, 0.5, 0.5], ["Pd", "2h", 0.5, 0.5, 0.3292], ["Pd", "4i", 0, 0.5, 0.1595]], "relaxed_in": "r²SCAN", "starting_structure": "a calculated one from the Alexandria database"}, "values": {"plasma_frequency_eV": 3.43, "rms_fermi_velocity_1e5_m_per_s": 2.9, "resistivity_times_mean_free_path_1e-16_ohm_m2": 14.3, "lowest_plasma_frequency_eV": 2.23, "highest_plasma_frequency_eV": 3.9, "resistivity_times_mean_free_path_along_best_axis_1e-16_ohm_m2": 11.6, "resistivity_times_mean_free_path_along_worst_axis_1e-16_ohm_m2": 27.1}, "ground_state": {"method": "r²SCAN", "program": "dft", "energy_above_hull_meV_per_atom": 8, "magnetic_order": "antiferromagnetic"}, "notes_on_the_results": {"notes": ["The plasma frequency is 3.90 eV in the ab plane and 2.23 along c, with a root mean square of 3.43. On their own k-mesh, these sums have 0.80 states per eV and atom at the Fermi level.", "The resistivity times λ is 11.6 × 10⁻¹⁶ Ω m² in the ab plane and 27.1 along c, with a harmonic mean of 14.3."]}, "run_times": {"this_property": ["r²SCAN single point with band energies, 71 runs (24 atoms, 243 k-points, spin-polarised): from 39 s (bands at 30 k-points) to 2.4 min (bands at 210 k-points) on 16 vCPUs (AMD EPYC), summing to 2.0 h.", "BoltzTraP2, band interpolation and Boltzmann transport, 6 runs (24 atoms): from 5 s (32 bands, 30 irreducible k-points) to 76 s (34 bands, 2,669 irreducible k-points) on 4 vCPUs (Intel Xeon), summing to 2.2 min.", "BoltzTraP2, band interpolation and Boltzmann transport (24 atoms, 34 bands, 7,560 irreducible k-points): 9.2 min on 32 vCPUs (AMD EPYC).", "Together these used 36 vCPU-hours."]}}